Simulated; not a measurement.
{"formula": "MgZrAu2", "space_group": "Fm-3m", "property": "optical response and colour of a metal", "method": {"name": "r²SCAN", "program": "dft", "known_error": "In our tests on 21 metals, its reflectance near 633 nm missed the measured one by 4 percentage points in the median, but by 19 to 28 in copper, TiN and AuAl₂, and in an earlier test by 38 in VN."}, "notes": ["The spectrum is that of independent particles, without local fields or spin–orbit coupling. The free electrons' damping isn't calculated, but taken as 0.1 eV. The transitions between bands are smeared by 0.1 eV, and their lifetimes, which would smooth peaks and dips, are left out.", "A reflectance is a flat surface's at normal incidence, and the colour is that of its mirror reflection in daylight. They and ε are means over polarisations. The film is free-standing and has that mean ε, and the sunlight is AM1.5G. The sphere is far smaller than the wavelength, and a value for a range is a mean over photon energy. The dip is the lowest clear local minimum from 390 to 750 nm, and its place is only rough.", "r²SCAN puts the filled d bands of Au too high, so any transitions from them begin too low, in a true metal by some tenths of an eV.", "The lowest plasmon is taken as the first energy at which ε₁ rises through zero with an ε₂ under 2, or under 5 if that zero is sharp. The strongest peak of energy loss can lie far higher. Over 8 eV ε₁ often grazes zero, so the plasmon can be many eV wide, and another zero could have counted. Its energy hasn't been tested against measurement."], "structure": {"cell": {"a": 6.691}, "sites": [["Mg", "4a", 0, 0, 0], ["Zr", "4b", 0.5, 0.5, 0.5], ["Au", "8c", 0.25, 0.25, 0.25]], "relaxed_in": "r²SCAN", "starting_structure": "a calculated one from the Alexandria database"}, "values": {"unscreened_plasma_energy_of_free_electrons_eV": 5.32, "lowest_plasmon_eV": 11.89, "interband_onset_eV": null, "reflectance_percent": {"450 nm": 34, "550 nm": 44, "633 nm": 49, "650 nm": 49}, "permittivity_at_633_nm": {"ε1": -1.9, "ε2": 12}, "dip_in_reflectance": {"wavelength_nm": 410, "reflectance_percent": 34}, "interband_ε2": {"0.5 eV": 36, "0.75 eV": 33, "1 eV": 27, "1.25 eV": 24, "1.5 eV": 15, "2 eV": 12, "3 eV": 8.6, "5 eV": 8.0}, "plasmonic_quality_−ε1/ε2_at_633_nm": 0.16, "colour_CIELAB": {"L*": 73, "a*": 3, "b*": 12, "C*": 12}, "sunlight_absorbed_by_an_opaque_piece_percent": 43, "daylight_through_a_10_nm_film_percent": 40, "absorption_of_a_small_sphere_in_water_um2_per_um3": {"400 to 700 nm": 22, "700 to 1350 nm": 7.0}, "mean_interband_ε2_from_800_to_2500_nm": 27}, "ground_state": {"method": "r²SCAN", "program": "dft", "energy_above_hull_meV_per_atom": 0, "magnetic_order": "none"}, "notes_on_the_results": {"notes": ["The mean ε₁ first rises through zero at 2.38 eV, but with an ε₂ of 9.2 that is too damped to count as a plasmon. The lowest zero that is sharp, or has little loss, is the plasmon at 11.89 eV.", "Up to 8 eV, the mean ε₂ of the transitions between bands has local peaks of 13 at 3.4 eV and 9.9 at 6.2 eV. It is already over 1 at 0.3 eV, the lowest energy that is looked at, so no onset is given. A clear window, in which it stays under 1 just above the plasmon, is looked for only where the plasmon lies under 5 eV.", "Between 0.5 and 5 eV, a small sphere of it in water absorbs with its most prominent peak at 2.52 eV, where its cross-section for each volume is 25 μm² per μm³ and ε is 0.84 + 8.7i. By 5 eV that cross-section has risen further, to 56. The sphere's plasmon needs ε₁ near −3.5 and a small ε₂."]}, "run_times": {"this_property": ["r²SCAN single point with independent-particle optics (4 atoms, 9×9×9 k-mesh, 28 empty bands): 97 s on 4 vCPUs (AMD EPYC)."]}}